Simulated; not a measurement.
{"formula": "Ba(OH)Cl", "space_group": "Pnma", "property": "phonon spectrum", "method": {"name": "harmonic phonons by finite displacements in r²SCAN", "program": "The DFT code for the forces and phonopy 4.13 for the interpolation, with our own scripts for the force constants and sums", "known_error": "In our tests of r²SCAN on insulators without moments, the highest optical frequency at Γ, without any longitudinal shift, was typically 1.3% from the measured one (91 crystals) and the entropy at 298 K 1.2% (62), with nine in ten within about 6 and 4%, but one soft polar mode was 30% too low."}, "notes": ["The force constants are from frozen waves at 12 distinct wavevectors, on a superlattice that is at least 14 Å across.", "The LO–TO splitting is from Born charges and ε∞ found by perturbation theory with r²SCAN.", "The optical frequencies at Γ are without the shift of the longitudinal modes.", "The sums over the modes are given whether or not the crystal survives to each temperature, and leave out anharmonicity and thermal expansion.", "An instability between the calculated wavevectors could be missed, as could a weak one to a uniform strain.", "The Debye temperature is that of a Debye spectrum with the same mean frequency, and can lie far from the usual one, which rests on the sound waves.", "The dispersion's lines are in the reciprocal axes of the conventional cell, and run from Γ up to the wave that doubles the primitive cell. A point with * is interpolated, which is least sure for the lowest branches, and can make a real mode imaginary. At ζ = 0 the longitudinal modes have their shift for that direction.", "Wavevectors q are in the reciprocal axes of the conventional cell.", "The remaining notes are on the crystal's structure and ground state.", "The gap in r²SCAN is typically 20 to 30% too narrow, by our tests."], "structure": {"cell": {"a": 7.398, "b": 4.709, "c": 8.342}, "sites": [["Ba", "4c", 0.1886, 0.25, 0.1102], ["O", "4c", 0.3369, 0.25, 0.4281], ["H", "4c", 0.2106, 0.25, 0.4577], ["Cl", "4c", 0.493, 0.25, 0.8303]], "relaxed_in": "r²SCAN", "starting_structure": "a calculated one from the Materials Project"}, "values": {"has_imaginary_modes": false, "highest_frequency_cm-1": 3708, "optical_frequencies_at_gamma_cm-1": [56, 65, 76, 78, 79, 86, 94, 95, 114, 119, 120, 121, 121, 129, 132, 138, 139, 142, 147, 154, 164, 202, 203, 215, 215, 216, 217, 233, 258, 273, 274, 295, 314, 655, 661, 677, 702, 702, 703, 706, 708, 3704, 3704, 3705, 3707], "highest_longitudinal_frequency_at_gamma_cm-1": 3708, "frequencies_at_zone_boundary_cm-1": {"q = (1/2, 0, 0)": [40, 40, 47, 47, 66, 66, 76, 76, 90, 90, 114, 114, 116, 116, 120, 120, 128, 128, 136, 136, 148, 148, 171, 171, 209, 209, 210, 210, 217, 217, 252, 252, 281, 281, 322, 322, 658, 658, 687, 687, 704, 704, 706, 706, 3704, 3704, 3708, 3708], "q = (0, 1/2, 1/2)": [40, 40, 63, 63, 78, 78, 87, 87, 96, 96, 105, 105, 116, 116, 124, 124, 128, 128, 132, 132, 150, 150, 163, 163, 199, 199, 209, 209, 246, 246, 248, 248, 282, 282, 295, 295, 662, 662, 666, 666, 724, 724, 725, 725, 3704, 3704, 3704, 3704], "q = (0, 0, 1/2)": [40, 40, 46, 46, 60, 60, 77, 77, 81, 81, 118, 118, 118, 118, 127, 127, 138, 138, 138, 138, 142, 142, 166, 166, 208, 208, 217, 217, 218, 218, 270, 270, 273, 273, 310, 310, 658, 658, 703, 703, 707, 707, 709, 709, 3705, 3705, 3706, 3706], "q = (1/2, 0, 1/2)": [45, 45, 51, 51, 62, 62, 75, 75, 95, 95, 104, 104, 118, 118, 126, 126, 131, 131, 137, 137, 149, 149, 156, 156, 212, 212, 215, 215, 227, 227, 240, 240, 282, 282, 326, 326, 660, 660, 692, 692, 703, 703, 706, 706, 3705, 3705, 3706, 3706], "q = (0, 1/2, 0)": [50, 50, 63, 63, 72, 72, 85, 85, 104, 104, 108, 108, 117, 117, 119, 119, 130, 130, 134, 134, 140, 140, 151, 151, 206, 206, 210, 210, 245, 245, 252, 252, 284, 284, 293, 293, 661, 661, 666, 666, 723, 723, 726, 726, 3704, 3704, 3705, 3705], "q = (1/2, 1/2, 1/2)": [57, 57, 57, 57, 77, 77, 77, 77, 109, 109, 109, 109, 116, 116, 116, 116, 133, 133, 133, 133, 147, 147, 147, 147, 203, 203, 203, 203, 248, 248, 248, 248, 288, 288, 288, 288, 664, 664, 664, 664, 723, 723, 723, 723, 3704, 3704, 3704, 3704], "q = (1/2, 1/2, 0)": [59, 59, 59, 59, 75, 75, 75, 75, 109, 109, 109, 109, 116, 116, 116, 116, 131, 131, 131, 131, 148, 148, 148, 148, 203, 203, 203, 203, 248, 248, 248, 248, 290, 290, 290, 290, 664, 664, 664, 664, 723, 723, 723, 723, 3704, 3704, 3704, 3704]}, "dispersion_cm-1": {"(ζ, 0, 0)": {"ζ = 0": [0, 0, 0, 56, 65, 75, 78, 79, 93, 94, 95, 114, 119, 120, 121, 121, 129, 132, 139, 142, 147, 154, 164, 184, 202, 203, 215, 215, 216, 217, 257, 258, 273, 274, 314, 328, 655, 661, 677, 702, 702, 704, 706, 708, 3704, 3705, 3707, 3708], "ζ = 1/4*": [22, 26, 45, 52, 61, 70, 76, 77, 80, 101, 107, 113, 119, 120, 120, 120, 129, 132, 133, 140, 147, 151, 166, 180, 204, 205, 213, 214, 217, 217, 254, 255, 277, 279, 318, 326, 656, 660, 679, 698, 703, 703, 706, 707, 3704, 3705, 3707, 3708], "ζ = 1/2": [40, 40, 47, 47, 66, 66, 76, 76, 90, 90, 114, 114, 116, 116, 120, 120, 128, 128, 136, 136, 148, 148, 171, 171, 209, 209, 210, 210, 217, 217, 252, 252, 281, 281, 322, 322, 658, 658, 687, 687, 704, 704, 706, 706, 3704, 3704, 3708, 3708]}, "(0, ζ, 0)": {"ζ = 0": [0, 0, 0, 56, 65, 75, 78, 79, 86, 94, 95, 114, 120, 121, 121, 129, 132, 138, 139, 142, 147, 154, 164, 167, 202, 203, 215, 215, 217, 233, 258, 273, 274, 295, 298, 314, 655, 661, 677, 702, 703, 706, 708, 732, 3704, 3704, 3705, 3707], "ζ = 1/4": [36, 36, 56, 61, 66, 77, 79, 91, 93, 96, 96, 110, 112, 121, 126, 128, 128, 132, 138, 138, 142, 143, 149, 165, 204, 205, 210, 218, 232, 233, 254, 270, 278, 290, 290, 307, 656, 659, 670, 688, 714, 714, 718, 731, 3704, 3704, 3705, 3706], "ζ = 1/2": [50, 50, 63, 63, 72, 72, 85, 85, 104, 104, 108, 108, 117, 117, 119, 119, 130, 130, 134, 134, 140, 140, 151, 151, 206, 206, 210, 210, 245, 245, 252, 252, 284, 284, 293, 293, 661, 661, 666, 666, 723, 723, 726, 726, 3704, 3704, 3705, 3705]}, "(0, 0, ζ)": {"ζ = 0": [0, 0, 0, 56, 65, 75, 78, 82, 86, 94, 95, 119, 120, 121, 121, 129, 132, 138, 139, 142, 147, 154, 164, 165, 202, 203, 215, 216, 217, 233, 258, 273, 274, 282, 295, 319, 655, 661, 702, 702, 703, 706, 708, 715, 3704, 3704, 3707, 3707], "ζ = 1/4*": [22, 24, 32, 52, 68, 70, 76, 78, 79, 91, 106, 119, 119, 121, 124, 128, 135, 137, 139, 141, 144, 149, 165, 166, 204, 207, 213, 216, 218, 229, 261, 273, 273, 278, 300, 316, 656, 660, 702, 703, 705, 707, 708, 713, 3704, 3705, 3706, 3707], "ζ = 1/2": [40, 40, 46, 46, 60, 60, 77, 77, 81, 81, 118, 118, 118, 118, 127, 127, 138, 138, 138, 138, 142, 142, 166, 166, 208, 208, 217, 217, 218, 218, 270, 270, 273, 273, 310, 310, 658, 658, 703, 703, 707, 707, 709, 709, 3705, 3705, 3706, 3706]}}, "density_of_states": {"bin_width_cm-1": 200, "percent_of_modes": [50, 25, 0, 17, 0, 0, 0, 0, 0, 0, 0, 0, 0, 0, 0, 0, 0, 0, 8]}, "mean_frequency_cm-1": 539, "mean_frequency_by_element_cm-1": {"Ba": 89, "O": 305, "H": 1623, "Cl": 139}, "debye_temperature_of_the_mean_frequency_K": 1034, "widest_gap_cm-1": 2971, "branch_groups": [{"branches": 24, "range_cm-1": [0, 184], "kinetic_energy_percent": {"Ba": 48, "Cl": 46}}, {"branches": 12, "range_cm-1": [199, 328], "kinetic_energy_percent": {"O": 86}}, {"branches": 8, "range_cm-1": [655, 732], "kinetic_energy_percent": {"H": 98}}, {"branches": 4, "range_cm-1": [3703, 3708], "kinetic_energy_percent": {"H": 94}}], "zero_point_energy_meV_per_atom": 100.2, "vibrational_free_energy_meV_per_atom": {"50 K": 100, "100 K": 96, "200 K": 79, "298 K": 54, "600 K": -59, "1000 K": -262}, "vibrational_entropy_J_per_K_mol_atoms": {"50 K": 3.7, "100 K": 10.4, "200 K": 20.9, "298 K": 28.2, "600 K": 42.8, "1000 K": 54.1}, "isochoric_heat_capacity_J_per_K_mol_atoms": {"50 K": 6.6, "100 K": 12.6, "200 K": 17.4, "298 K": 19.5, "600 K": 21.8, "1000 K": 22.7}, "isochoric_specific_heat_at_298_K_J_per_g_K": 0.41, "mean_on_site_force_constant_N_per_m": {"Ba": 86, "O": 312, "H": 274, "Cl": 44}, "rms_displacement_along_one_axis_at_298_K_Å": {"Ba": 0.116, "O": 0.125, "H": 0.182, "Cl": 0.131}, "rms_displacement_along_one_axis_at_0_K_Å": {"Ba": 0.041, "O": 0.07, "H": 0.142, "Cl": 0.062}, "rms_displacement_by_axis_at_298_K_Å": {"Ba": {"a": 0.101, "b": 0.116, "c": 0.13}, "O": {"a": 0.112, "b": 0.129, "c": 0.133}, "H": {"a": 0.131, "b": 0.199, "c": 0.206}, "Cl": {"a": 0.123, "b": 0.134, "c": 0.137}}}, "ground_state": {"method": "r²SCAN", "program": "dft", "energy_above_hull_meV_per_atom": 0, "magnetic_order": "none"}, "notes_on_the_results": {"notes": ["The zone's boundary is listed only where a wave doubles the cell. The softest mode there has 83% of its kinetic energy on Ba and 11% on Cl, and moves the atoms mostly along b."]}, "run_times": {"this_property": ["r²SCAN single point, 17 runs (16 atoms, 32 k-points): 12 to 20 s each on 4 vCPUs (AMD EPYC), summing to 4.6 min.", "r²SCAN single point, 73 runs: from 7 s (32 atoms, 16 k-points) to 23 s (64 atoms, 8 k-points) on 16 vCPUs (AMD EPYC), summing to 17 min.", "r²SCAN DFPT permittivity and Born charges with their ground state (16 atoms, 45 k-points, further k-points of its own for the field's response): 11 s on 16 vCPUs (AMD EPYC).", "phonopy, phonon spectrum and thermal properties from given force constants (16 atoms): 4 s on 4 vCPUs (AMD EPYC).", "phonopy, phonon density of states from given force constants (16 atoms): 3 s on 4 vCPUs (AMD EPYC).", "phonopy, phonon dispersion from given force constants (16 atoms): 2 s on 4 vCPUs (AMD EPYC).", "Together these used 4.9 vCPU-hours."]}}